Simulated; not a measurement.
{"material": "amorphous Al₆₀Si₄₀ oxynitride with 31% N", "nominal_atomic_percent": {"Al": 24.27, "N": 18.46, "O": 41.09, "Si": 16.18}, "how_its_cells_were_made": "The learned potential PET-MAD-S 1.6 cooled 6 melts of about 100 atoms (starting temperature 3800 to 4200 K) at 84 to 92 K/ps, with its pressure corrected to DFT's, to 45% of their starting temperature, and then to 300 K in a few ps. VASP, in r²SCAN+rVV10 without spin, then relaxed each glass's atoms and volume at 0 K. Springs kept the hot anions from pairing. So fast a quench leaves more disorder than a real glass has, and the composition may really crystallise or unmix.", "cell": "Number 6 of 6. One cell's values scatter about the glass's.", "atoms_in_the_cell": {"Al": 25, "N": 19, "O": 41, "Si": 16}, "structure": {"method": "A learned potential's quench, last relaxed in r²SCAN+rVV10 by our DFT code.", "cubic_cell_side_angstrom": 10.585, "positions_angstrom": {"Al": [[6.53, 2.49, 4.48], [0.34, 10.35, 1.34], [4.11, 0.13, 4.34], [9.13, 2.02, 5.86], [3.16, 8.84, 2.39], [9.22, 4.93, 8.69], [1.23, 2.74, 2.67], [0.66, 8.54, 9.37], [9.54, 7.35, 7.59], [0.8, 7.73, 2.98], [8.21, 7.13, 10.23], [6.66, 3.28, 7.76], [3.17, 4.19, 0.34], [5.12, 10.11, 1.28], [5.06, 6.68, 0.7], [9.34, 9.13, 4.98], [10.53, 5.06, 0.91], [6.2, 7.11, 8.57], [1.39, 0.77, 9.16], [9.37, 3.88, 3.38], [3.44, 7.56, 4.83], [4.45, 9.03, 6.98], [6.98, 10.06, 9.51], [3.99, 3.13, 3.44], [6.01, 8.29, 3.25]], "N": [[7.09, 5.87, 5.69], [4.32, 8.45, 0.88], [3.72, 0.19, 2.24], [4.94, 1.75, 8.07], [2.98, 0.99, 10.16], [5.2, 4.18, 6.98], [4.24, 9.58, 8.73], [5.85, 7.86, 6.95], [7.06, 2.02, 6.25], [2.89, 8.47, 6.28], [4.41, 8.88, 3.85], [5.7, 4.19, 4.02], [9.37, 10.28, 2.36], [8.32, 5.41, 2.94], [3.13, 2.94, 1.78], [8.93, 4.93, 10.54], [3.09, 3.81, 9.06], [8.31, 7.85, 1.38], [8.79, 3.64, 5.03]], "O": [[0.45, 10.14, 10.15], [9.68, 5.95, 6.49], [8.57, 8.32, 6.44], [0.24, 4.18, 2.41], [2.18, 7.97, 9.85], [0.48, 8.29, 7.61], [1.57, 10.52, 7.64], [10.56, 6.6, 1.82], [7.56, 1.8, 3.21], [8.02, 6.41, 8.43], [6.6, 4.1, 1.53], [2.54, 0.59, 5.05], [6.61, 6.04, 10.48], [6.78, 3.51, 9.51], [4.9, 1.77, 4.16], [1.25, 1.25, 1.62], [5.1, 10.48, 6.03], [4.61, 6.98, 9.4], [3.98, 5.45, 1.09], [7.27, 8.36, 4.46], [1.36, 4.45, 0.1], [8.92, 0.37, 4.91], [6.96, 8.34, 9.62], [0.67, 2.33, 9.13], [5.93, 6.63, 2.49], [5.64, 0.39, 10.4], [10.09, 2.14, 3.27], [2.2, 2.96, 4.19], [4.28, 6.09, 5.15], [8.21, 10.35, 0.09], [8.3, 4.01, 7.48], [2.38, 7.33, 3.43], [7.04, 0.03, 7.92], [6.6, 9.66, 2.16], [0.45, 9.33, 5.31], [1.36, 9.1, 2.03], [0.31, 1.97, 5.98], [9.75, 7.78, 3.75], [0.33, 4.8, 8.4], [2.77, 2.75, 6.67], [9.8, 7.55, 9.49]], "Si": [[8.94, 0.98, 3.35], [3.94, 3.22, 7.69], [1.87, 1.97, 5.56], [1.45, 9.25, 6.59], [8.14, 9.53, 1.46], [6.04, 0.86, 6.96], [2.92, 1.31, 1.25], [3.74, 8.33, 9.79], [7.11, 7.6, 5.93], [9.03, 6.88, 2.52], [8.51, 4.94, 6.03], [5.48, 5.14, 5.58], [1.36, 3.8, 9.11], [4.36, 0.6, 9.28], [6.61, 5.13, 2.82], [7.26, 4.5, 0.09]]}}, "density": {"method": "The volume that VASP's r²SCAN+rVV10 gave after the learned potential's quench.", "known_error": "It was 4% from the measured density (root mean square) in 45 oxide glasses and dense films.", "g_per_cm3": 2.87}, "thermal_conductivity": {"method": "Calculated by the harmonic theory of Allen and Feldman, in r²SCAN+rVV10 without spin, by our plane-wave PAW DFT code. That relaxed the cell's atoms again at its volume, to 0.003 eV/Å, and found its force constants by perturbation theory, at 500 eV and Γ. They were interpolated to 4×4×4 wavevectors, with the long-ranged forces of the Born charges. A mode's diffusivity sums its couplings to the others by the heat flux, and we gave that sum's delta function a Gaussian's standard deviation of 1.6 meV, which is four spacings of the lower half of the modes. The modes have Bose–Einstein statistics, and the structure is frozen at every temperature. Anharmonicity, the long free paths of sound waves, any electrons' heat and a film's interfaces are left out.", "known_error": "It usually reads low, and it failed its check on films. For about 55 bulk oxide glasses at room temperature, it gave a median 0.8 of the measured value, and 0.65 to 1.1 for eight in ten. About a quarter of those were measured as diffusivities, which we multiplied by our own heat capacities. For 19 oxide and nitride films the median was 0.8 too, but that range was 0.5 to 1.6, and it predicted the changes between one laboratory's films no better than assuming none. In–Zn and In–Ga–Zn oxides read 0.45 to 0.75, and no oxide of Hf or Zr could be checked. Other temperatures are nearly unchecked, and the cold values can be much lower still, as Si₃N₄'s was at 100 K.", "at_300_k_w_per_m_k": 1.22, "along_x_y_and_z_at_300_k_w_per_m_k": [1.35, 1.11, 1.21], "by_temperature_w_per_m_k": {"100 K": 0.481, "150 K": 0.753, "200 K": 0.958, "250 K": 1.11, "300 K": 1.22, "400 K": 1.38, "500 K": 1.47, "600 K": 1.52}}, "dielectric_response": {"method": "Perturbation theory in r²SCAN+rVV10 by our DFT code, on a shifted 2×2×2 mesh, with the ions' part from the harmonic modes at Γ. One soft mode can dominate that part in a cell.", "known_error": "These weren't themselves checked against measurements. In 356 oxide cells both constants were a median 2% above those of a method in VASP, whose static constant erred by about 25% against measured oxides. That one was 1.6 to 1.8 times too high for five of nine films with much La or Zr, and only 0.4 to 0.6 of the four highest measured constants, those of Nb₂O₅, SrTa₂O₆, LaLuO₃ and a bismuth borate.", "electronic_dielectric_constant": 3.0, "static_dielectric_constant": 7.66, "mean_born_charges_e": {"Al": 2.75, "N": -2.21, "O": -1.86, "Si": 3.08}}, "run_times": ["r²SCAN+rVV10 relaxation, perturbation theory with a field and Allen–Feldman sums in our DFT code (101 atoms): 347 s on 16 vCPUs (AMD EPYC)."]}